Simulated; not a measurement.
{"formula": "CuAuSe4", "space_group": "P2_1/m", "property": "band gap", "method": {"name": "HSE06, without phonons or spin–orbit coupling, but for the values that name the coupling", "program": "dft", "known_error": "In our tests on 80 compounds of Cu or Ag, HSE06 missed the measured gap by 0.35 eV on average, and was usually too narrow."}, "notes": ["HSE06's band edges were sought on its k-mesh, at points where the ground state's bands lie at or near their edges, and where its own levels pointed to a narrower gap. So a place that symmetry doesn't fix is usually taken from those bands, and is only rough.", "The change that spin–orbit coupling makes to the gap is from HSE06 made self-consistent with it.", "Coordinates of k are in the reciprocal axes of the conventional cell."], "structure": {"cell": {"a": 4.488, "b": 7.453, "c": 8.124, "beta": 93.62}, "sites": [["Cu", "2e", 0.4605, 0.25, 0.3385], ["Au", "2a", 0, 0, 0], ["Se", "2e", 0.5676, 0.25, 0.632], ["Se", "2e", 0.6541, 0.25, 0.0675], ["Se", "4f", 0.1038, 0.4995, 0.3054]], "relaxed_in": "r²SCAN", "starting_structure": "a measured one from the Crystallography Open Database"}, "values": {"band_gap_eV": 0.48, "gap_type": "indirect", "valence_top_at": "near k = (0.51, 0, −0.42)", "conduction_bottom_at": "Γ", "least_direct_gap_eV": 1.15, "least_direct_gap_at": "near k = (0, 0.17, 0)", "band_gap_with_spin_orbit_eV": 0.51, "least_direct_gap_with_spin_orbit_eV": 1.17}, "measured": ["The measured optical gap is about 0.52 eV, at room temperature, by diffuse reflectance, taken here to be of the form with space group P2_1/m (Park and Kanatzidis, Inorganic Chemistry, 2001).", "A measured optical gap includes the effect of vibrations, which usually narrow it, by as much as 1 eV in the widest gaps. The exciton's binding lowers it too, and only some calculations include that. It can lie above a calculated one where the gap is indirect or forbidden, or where it is read from a Tauc plot, which depends on the kind of transition that is assumed."], "ground_state": {"method": "r²SCAN", "program": "dft", "energy_above_hull_meV_per_atom": 0, "band_gap_eV": 0.11, "band_gap_with_spin_orbit_eV": 0.13, "magnetic_order": "none"}, "run_times": {"this_property": ["HSE06 single point with band energies, 2 runs (12 atoms): 17 s (16 k-points, bands at 2 k-points) and 53 s (54 k-points, bands at 8 k-points) on 16 vCPUs (AMD EPYC).", "HSE06 single point (12 atoms, 54 k-points): 88 s on 16 vCPUs (AMD EPYC).", "HSE06+SOC single point with band energies (12 atoms, 16 k-points, bands at 2 k-points): 1.8 min on 32 vCPUs (AMD EPYC).", "Together these used 1.7 vCPU-hours."]}}